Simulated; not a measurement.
{"formula": "Y4NiGa12", "space_group": "Im-3m", "property": "plasma frequency and Fermi velocity", "method": {"name": "r²SCAN", "program": "The DFT code and BoltzTraP2 26.3.1", "known_error": "In our tests on 28 metals, its plasma frequencies missed the measured ones by 13% in the median and were mostly too high, most of all in the magnets Fe and FeSn, at 1.7 and 2.6 times the measured."}, "notes": ["BoltzTraP2 interpolated the bands from 3107 irreducible k-points. The sums over the Fermi surface are at 300 K, without spin–orbit coupling. The plasma frequency is Drude's, unscreened. All electrons are taken to have one mean free path λ, which isn't calculated. Correlations that make electrons heavier are left out."], "values": {"plasma_frequency_eV": 3.42, "rms_fermi_velocity_1e5_m_per_s": 6.36, "resistivity_times_mean_free_path_1e-16_ohm_m2": 28.7}, "structure": {"cell": {"a": 8.527}, "sites": [["Y", "8c", 0.25, 0.25, 0.25], ["Ni", "2a", 0, 0, 0], ["Ga", "12d", 0.25, 0, 0.5], ["Ga", "12e", 0.2881, 0, 0]], "relaxed_in": "r²SCAN", "starting_structure": "a calculated one from the Alexandria database"}, "ground_state": {"method": "r²SCAN", "program": "dft", "energy_above_hull_meV_per_atom": 30, "magnetic_order": "none"}, "notes_on_the_results": {"notes": ["On their own k-mesh, these sums have 0.20 states per eV and atom at the Fermi level."]}, "run_times": {"this_property": ["r²SCAN single point with band energies (17 atoms, 6×6×6 k-mesh, bands at 20 k-points): 18 s on 4 vCPUs (AMD EPYC).", "r²SCAN single point with band energies, 13 runs (17 atoms, 6×6×6 k-mesh): from 9 s (bands at 35 k-points) to 2.6 min (bands at 1,553 k-points) on 16 vCPUs, summing to 9.6 min.", "BoltzTraP2, band interpolation and Boltzmann transport, 7 runs (17 atoms, 6 bands): from 4 s (20 irreducible k-points) to 2.3 min (3,107 irreducible k-points) on 4 vCPUs (Intel Xeon), summing to 3.2 min.", "Together these used 2.8 vCPU-hours."]}}